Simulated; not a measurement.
{"defect": "Si in place of Ru", "place": "in the electrode's outer plane at interface 1", "stack": "amorphous Al₂O₃ between Ru(0001) electrodes", "series": ["The electrode's outermost Ru site at interface 1, in a stack of amorphous Al₂O₃ between Ru(0001) electrodes, by what takes it", "Si in place of Ru, in a stack of amorphous Al₂O₃ between Ru(0001) electrodes, by its depth"], "model": "The clean cell has 215 atoms and an area of 95 Å², with sides of 9.8 and 9.8 Å. It repeats the electrode and the oxide with no vacuum, so it's a shorted capacitor with two interfaces, whose outer planes of metal are 18.9 Å apart. The electrode is 5 atomic planes of hcp Ru(0001). It has r²SCAN's lattice. The oxide has its exact formula, with no further oxygen for the electrode. So thin a glass lies partly in layers along the electrodes. The learned potential PET-MAD melted the oxide and cooled it over 19 ps to its bulk's density, with springs that kept the electrode whole and the layers from mixing. r²SCAN took the lowest of 3 such stacks, tried 14 local disturbances on it (none of the last round lowered it by over 0.06 eV), and relaxed its atoms and period. It is one model, and a real interface has many structures. A barrier comes from a straight line through the oxide's inner potentials, extended towards the metal, though in a glass they can bend. ", "method": "Plane-wave PAW DFT, with waves that fade out about a cutoff of 510 eV and end at 561, a shifted 2×2×1 k-mesh and 0.2 eV of Gaussian smearing, extrapolated to none. The meta-GGA r²SCAN relaxed all the atoms. The screened hybrid HSE06, the meta-GGA LAK and the GGA PBEsol are single points on its structures. Each functional's last run had a search for lower electronic states, and a free spin unless a note says otherwise. A hybrid gives the oxide the widest gap of these, and is the least suited to the metal. The learned potential PET-MAD relaxed 11 starts at this site. r²SCAN relaxed 2 of the resulting forms. Before r²SCAN's lowest form was chosen, another learned potential relaxed 64 distortions of the best so far, and r²SCAN relaxed 2 of the new forms that it gave. The lattice is the clean stack's. Every formation energy includes r²SCAN's step to a 4×4×1 mesh, which is −0.06 eV. The oxide's band edges are its bulk's in the same functional, lined up by the potential at its inner atoms. A glass's lie in the tails of its bands. The cell is neutral, so any charge on the defect comes from the electrodes, whose Fermi level sets it. Every value is for this cell's 10.5 × 10¹³ defects per cm², with no correction to a lone defect. Inside the oxide that density favours smaller charges, lowers a positive defect's levels and raises a negative one's. No value has vibrations or temperature.", "known_errors": "Against 10 measured barriers for electrons, in stacks with stoichiometric interfaces, HSE06 was 1.34 eV off on average (42% of their size), mostly too low. That failed our check, as it did no better between like cases than predicting no change. Against 8 measured barriers for electrons, in stacks with oxidised interfaces, HSE06 was 0.80 eV off on average (25% of their size), mostly too low. That failed our check, as it did no better between like cases than predicting no change. A defect's shift of the barrier had the measured sign in 9 of 9 cases in HSE06, as a median over sites, though 7 of those medians were under 0.1 eV. No formation energy or size of a shift was checked. Where this model's barriers differ from a real gate's, a defect inside the oxide can take another charge there, and its energy differs by about its charge times that. In r²SCAN, doubling the cell's area (at one k-point) lowered the formation energies of charged defects inside the oxide by 0.07 to 0.21 eV in HfO₂ (four cases, averaging 3.5% of their mean size) and by 0.4 to 0.5 eV in SiO₂ (three, 23%). It moved two in amorphous Al₂O₃ by −0.1 and +0.7 eV, the second of which had rebuilt the small cell's glass, and two at an interface by up to 0.06 eV. A harder search, from other random starts, agreed within 0.02 eV in 22 of 23 sampled cases, and lowered one O vacancy in a glass by 1.4 eV (23%). Both used only PET-MAD. Further starts from another learned potential lowered 5 of 50 cases by over 0.1 eV, by a median of 0.4 eV (19%) and up to 4.8, and the method says whether this case had those. No search annealed, so a lower form can still be missed, above all in a glass.", "notes": ["With a free spin HSE06 makes a false magnet of this electrode (0.30 μB on its average atom), so its values here have no spin."], "conventions": "A formation energy exchanges atoms with Si and hcp Ru. A solid element has its r²SCAN structure and no spin, and a hybrid's energy for a metal is a doubtful zero. Edges and peaks count from the Fermi level, and the near atoms' places from the defect, with z rising through the oxide from interface 1 to 2. The barrier runs from the Fermi level to the oxide's conduction edge. The bands' shift fades towards a far electrode because the two are shorted. The barrier's shift follows that of the bands back to the nearer interface, and a positive one raises the electrode's effective work function.", "the_site_in_the_clean_stack_in_r²SCAN": [{"atom": "Ru75", "bonds_angstrom": ["O 1.95", "Ru 2.56", "Ru 2.58", "Ru 2.58", "Ru 2.66", "Ru 2.71", "Ru 2.73", "Ru 2.74", "Ru 2.76", "Ru 2.77"], "bader_charge": 0.29}], "formation_energy_eV": {"HSE06": -2.02, "LAK": -1.55, "r²SCAN": -1.68, "PBEsol": -1.79}, "shift_of_that_barrier_eV": {"HSE06": -0.12, "LAK": -0.11, "r²SCAN": -0.1, "PBEsol": -0.08}, "agreement_of_the_functionals": {"formation_energy": "the same sign in all, with a spread of 0.47 eV, or 27% of its mean size", "shift_of_the_barrier": "the same sign in all, with a spread of 0.04 eV, or 39% of its mean size"}, "relaxed_structure": {"r²SCAN": {"bonds_angstrom": {"Si216": {"O201": 1.67, "Ru58": 2.6, "Ru47": 2.64, "Ru46": 2.64, "Ru71": 2.67, "Ru74": 2.7, "Ru72": 2.72, "Ru64": 2.77, "Ru63": 2.79, "Ru61": 2.8}}, "largest_move_of_a_host_atom_angstrom": {"within 5 Å": 0.26, "beyond": 0.03}, "near_atoms_angstrom": {"Si216": [0.0, 0.0, 0.0], "O201": [-0.39, -0.1, 1.62], "Ru58": [1.44, -0.44, -2.12], "Ru47": [-1.15, -1.09, -2.11], "Ru46": [-0.44, 1.48, -2.14], "Ru71": [2.58, 0.67, -0.01], "Ru74": [0.7, 2.61, -0.06], "Ru72": [1.81, -2.03, -0.04], "Ru64": [-2.7, -0.64, -0.07], "Ru63": [-1.96, -0.06], "Ru61": [-0.85, -2.67, -0.08], "Al211": [0.37, 0.79, 2.89], "O128": [2.19, 0.53, 2.63], "Ru57": [2.2, 2.14, -2.11], "O103": [1.91, -2.54, 2.01], "Ru59": [0.69, -3.03, -2.12], "Ru50": [-3.06, 0.86, -2.11]}}}, "electrons": {"HSE06": {"bader_charges": {"Si216": 1.16, "O201": -1.67, "Ru58": -0.04, "Ru47": -0.02, "Ru46": -0.02, "Ru71": -0.06, "Ru74": -0.61}, "their_changes_from_the_clean_stack": {"O201": -0.32, "Ru58": -0.05, "Ru47": -0.07, "Ru46": -0.04, "Ru71": -0.06, "Ru74": -0.04}, "shift_of_the_oxide's_bands_eV_by_distance_from_that_interface": {"4 Å": -0.09, "7 Å": -0.08, "10 Å": -0.07, "12 Å": -0.06, "15 Å": -0.03}}, "LAK": {"bader_charges": {"Si216": 0.96, "O201": -1.68, "Ru58": -0.01, "Ru47": 0.01, "Ru46": 0.01, "Ru71": -0.04, "Ru74": -0.62}, "their_changes_from_the_clean_stack": {"O201": -0.3, "Ru58": -0.02, "Ru47": -0.04, "Ru46": -0.02, "Ru71": -0.03, "Ru74": -0.01}, "spin_on_the_near_atoms_muB": 0.0, "shift_of_the_oxide's_bands_eV_by_distance_from_that_interface": {"4 Å": -0.09, "7 Å": -0.08, "10 Å": -0.07, "12 Å": -0.05, "15 Å": -0.03}}, "r²SCAN": {"bader_charges": {"Si216": 1.06, "O201": -1.66, "Ru58": -0.03, "Ru47": -0.01, "Ru46": -0.01, "Ru71": -0.05, "Ru74": -0.61}, "their_changes_from_the_clean_stack": {"O201": -0.32, "Ru58": -0.04, "Ru47": -0.05, "Ru46": -0.04, "Ru71": -0.05, "Ru74": -0.03}, "spin_on_the_near_atoms_muB": 0.0, "shift_of_the_oxide's_bands_eV_by_distance_from_that_interface": {"4 Å": -0.08, "7 Å": -0.07, "10 Å": -0.06, "12 Å": -0.05, "15 Å": -0.03}}, "PBEsol": {"bader_charges": {"Si216": 1.09, "O201": -1.61, "Ru58": -0.03, "Ru47": -0.02, "Ru46": -0.02, "Ru71": -0.05, "Ru74": -0.55}, "their_changes_from_the_clean_stack": {"O201": -0.33, "Ru58": -0.04, "Ru47": -0.06, "Ru46": -0.04, "Ru71": -0.05, "Ru74": -0.04}, "spin_on_the_near_atoms_muB": 0.0, "shift_of_the_oxide's_bands_eV_by_distance_from_that_interface": {"4 Å": -0.07, "7 Å": -0.06, "10 Å": -0.05, "12 Å": -0.04, "15 Å": -0.02}}}, "run_times": ["search of the defect's forms with the learned potential PET-MAD (215 atoms): 194 s on 16 vCPUs (AMD EPYC).", "relaxation with r²SCAN, 5 runs (215 atoms): 51 to 666 s each on 16 vCPUs (AMD EPYC, AMD EPYC 9755, Intel Xeon).", "single point with r²SCAN, 4 runs (215 atoms): 232 to 1,328 s each on 16 vCPUs (AMD EPYC, Intel Xeon).", "relaxations with a learned potential, and not DFT (215 atoms): 10 s on one shared H100.", "single point with HSE06 (215 atoms): 897 s on one H200.", "single point with HSE06 (215 atoms): 46 s on one H100.", "single point with HSE06 (215 atoms): 1,292 s on 32 vCPUs (Intel Xeon).", "single point with LAK, 2 runs (215 atoms): 1,353 to 1,866 s each on 16 vCPUs (AMD EPYC, Intel Xeon).", "single point with PBEsol, 2 runs (215 atoms): 260 to 905 s each on 16 vCPUs (AMD EPYC, Intel Xeon)."]}